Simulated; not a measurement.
{"title": "NH₂N(CH₃)₂(g) → NH₂* + N(CH₃)₂*, at an adatom and the nearest rest atom (bare Ga and bare N) on GaN(000-1)-2×2 with Ga adatoms", "sort": "dissociative adsorption", "process": "epitaxy on GaN from the vapour, or its doping, pretreatment or contamination", "equation": "NH₂N(CH₃)₂(g) → NH₂* + N(CH₃)₂*", "surface": "GaN(000-1)-2×2 with Ga adatoms: the face that ends in N, with one adatom over a hollow and one rest atom in each 2×2 unit. It is clean. The site is an adatom and the nearest rest atom (Ga and N), which are bare. In the equation, * marks a group on the surface.", "molecules": ["1,1-dimethylhydrazine"], "series": [{"series": "dissociative adsorption, as the reaction changes (crystal: GaN; face: (000-1)-2×2 with metal adatoms; cover of the other sites: none; at an adatom and the nearest rest atom (bare Ga and bare N))", "what_changes": "the reaction", "here": "NH₂N(CH₃)₂(g) → NH₂* + N(CH₃)₂*"}, {"series": "dissociative adsorption, as the face changes (reaction: NH₂N(CH₃)₂(g) → NH₂* + N(CH₃)₂*; crystal: GaN; cover of the other sites: none)", "what_changes": "the face", "here": "(000-1)-2×2 with metal adatoms, at an adatom and the nearest rest atom (bare Ga and bare N)"}, {"series": "dissociative adsorption, as the crystal changes (reaction: NH₂N(CH₃)₂(g) → NH₂* + N(CH₃)₂*; face: (000-1)-2×2 with metal adatoms; cover of the other sites: none; site: an adatom and the nearest rest atom)", "what_changes": "the crystal", "here": "GaN, at an adatom and the nearest rest atom (bare Ga and bare N)"}], "method": {"slab": "The slab has 8 atomic layers, and was built at the bulk's r²SCAN+rVV10 lattice constants. Its lowest two layers are held, as is the underside's ending of H on three dangling bonds in four and NH₃ on the fourth. The top's reconstruction and cover were chosen, and weren't tested against others. For this record DFT relaxed all but the 45 held atoms of the slab's 120 (Ga₅₁N₅₁H₁₈), in a periodic cell of 11.01 by 11.01 Å at 120° (1.05 nm²) that is 27.5 Å high.", "dft": "Plane-wave PAW DFT in our DFT code, with a cutoff of 510 eV (around which the plane waves fade out), a 2×2 mesh of k-points shifted from Γ by 0.5 and 0.5 of a step, Gaussian smearing of 0.02 eV and a dipole correction. Each gas is one molecule in a box, at the same cutoff. Structures were converged on r²SCAN+rVV10's own forces, to 0.03 eV/Å unless a doubt says otherwise, by our optimiser, in which a learned potential only chooses the next point. Each energy is then a single point with a search for lower electronic states, magnetic ones included. The values in HSE06-D3(BJ), rev-vdW-DF2 and RPBE are such single points on r²SCAN+rVV10's structures, and not those methods' own minima or saddles. RPBE has no dispersion term, so can put a state that dispersion binds, as it does a large adsorbed molecule, far too high.", "search": "Paths were searched with the potential PET-MAD (PET-MAD-S 1.6, learned from r²SCAN without spin), with D3(BJ) added. From 2 choices of reacting atoms it relaxed 97 poses with the bonds half made, tried to climb from 5 of them to saddles, and drove the bonds from 10 other starts, and found 8 paths, repeats included. The choices were of these sorts: NH₂ goes to the Ga adatom and N(CH₃)₂ to the N rest atom; NH₂ goes to the N rest atom and N(CH₃)₂ to the Ga adatom. 2 of the lowest paths were then tried in DFT. The record gives one that runs downhill from the gas if there is one, and otherwise the lowest, preferring those without side reactions. Each saddle has a negative curvature in DFT, and was followed down on both sides. A lower path, or another reaction altogether, may exist. Any barrier between the gas and the path's start wasn't searched for in DFT.", "zero_point_terms": "They are harmonic, from the vibrations of 20 atoms at and around the reacting bonds, with all the others held. Each is for r²SCAN+rVV10's own states, and needn't suit a method whose value is between others.", "warnings": "The optimiser's points go through the program's interface for dynamics, which can warn of a trajectory's energy whenever the search jumps to an unrelated structure. A real change of electronic state at a given structure shows against its single point, and is then listed as a doubt."}, "known_errors": ["This sort of step missed our check against measurements. Against 3 measured activation energies of hydrides' and HCl's sticking on Si(001) and Ge(001), with zero-point terms added and the lowest of our mechanisms for each, r²SCAN+rVV10 was off by 0.33 eV on average (98% of their mean size), and too low in each. On the same structures the error was 0.26 eV (77%) in HSE06-D3(BJ), 0.21 eV (62%) in rev-vdW-DF2, 0.19 eV (57%) in RPBE. An apparent activation energy of sticking is only a rough measure of the saddle's energy from the gas.", "In 94 random steps of this kind, a second search with two to four times the tries found a path more than 0.1 eV lower, or one with no barrier, in 6, where barriers averaged 1.0 eV. Six slower ones hadn't ended, and neither search can find a mechanism that wasn't among its routes.", "On our structures, mostly of non-metals, VASP's single points repeated 133 of r²SCAN+rVV10's barriers to 0.008 eV on average (1% of their mean size), and 159 reaction energies to 0.012 eV (1%). A finer k-mesh moved such values by under 0.01 eV on average (under 1%), and by 0.17 eV at most.", "Energies are electronic ones, extrapolated to no smearing, with no zero-point, thermal or entropy terms and no spin–orbit coupling. They hold for this slab and coverage, and the slab's size wasn't varied for this case."], "reacting_bonds": {"site_and_mechanism": "NH₂ goes to the N rest atom and N(CH₃)₂ to the Ga adatom", "bonds_to_form": ["N121–N4", "N122–Ga119"], "bonds_to_break": ["N121–N122"]}, "outcome": "One saddle was found on the path.", "values": [{"quantity": "barrier", "definition": "The energy of the saddle less that of the path's start.", "eV": {"r²SCAN+rVV10": 1.54, "HSE06-D3(BJ)": 1.8, "rev-vdW-DF2": 1.35, "RPBE": 1.37}, "agreement": "The slab's 3 methods with dispersion span 0.45 eV, or 29% of r²SCAN+rVV10's value.", "zero_point_term_to_add_eV": {"r²SCAN+rVV10": -0.08}}, {"quantity": "saddle's energy from the gas", "definition": "The energy of the saddle less that of the reactants apart. It's negative where the saddle lies below the gas's level.", "eV": {"r²SCAN+rVV10": -0.58, "HSE06-D3(BJ)": -0.35, "rev-vdW-DF2": -0.45, "RPBE": 0.31}, "agreement": "The slab's 3 methods with dispersion agree on the sign, and span 0.23 eV, or 40% of r²SCAN+rVV10's value. RPBE, without dispersion, has the opposite sign to r²SCAN+rVV10.", "zero_point_term_to_add_eV": {"r²SCAN+rVV10": 0.02}}, {"quantity": "reverse barrier", "definition": "The energy of the saddle less that of the path's end.", "eV": {"r²SCAN+rVV10": 2.03, "HSE06-D3(BJ)": 2.45, "rev-vdW-DF2": 1.9, "RPBE": 2.06}, "agreement": "The slab's 3 methods with dispersion span 0.55 eV, or 27% of r²SCAN+rVV10's value.", "zero_point_term_to_add_eV": {"r²SCAN+rVV10": -0.01}}, {"quantity": "adsorption energy", "definition": "The energy of the path's start less that of the reactants apart. It's negative where the gas binds, before it reacts. Only places near the reacting sites were searched.", "eV": {"r²SCAN+rVV10": -2.12, "HSE06-D3(BJ)": -2.15, "rev-vdW-DF2": -1.8, "RPBE": -1.05}, "agreement": "The slab's 3 methods with dispersion agree on the sign, and span 0.35 eV, or 17% of r²SCAN+rVV10's value. RPBE, without dispersion, has the same sign as r²SCAN+rVV10.", "zero_point_term_to_add_eV": {"r²SCAN+rVV10": 0.1}}, {"quantity": "reaction energy", "definition": "The energy of the path's end less that of the reactants apart. It's negative where the step releases energy. The product is the minimum in which this path ends, and may not be the lowest.", "eV": {"r²SCAN+rVV10": -2.61, "HSE06-D3(BJ)": -2.8, "rev-vdW-DF2": -2.35, "RPBE": -1.74}, "agreement": "The slab's 3 methods with dispersion agree on the sign, and span 0.45 eV, or 17% of r²SCAN+rVV10's value. RPBE, without dispersion, has the same sign as r²SCAN+rVV10.", "zero_point_term_to_add_eV": {"r²SCAN+rVV10": 0.02}}], "rate_constants": {"about": "log₁₀ of rates in s⁻¹ over one saddle at one site, by harmonic transition-state theory. Each takes its method's energies, and r²SCAN+rVV10's quantum vibrations of the atoms that the zero-point terms cover, with those under 50 cm⁻¹ raised to that. The spread is that of the methods with dispersion. It isn't the whole error, since tunnelling, other paths, anharmonic motion and the other atoms' entropy are left out. None is given where a barrier is too low for the theory, or from a molecule that the method binds by under 3kT. They haven't been checked against measurements, and aren't rates of growth or etching.", "tables": [{"of": "From the gas over the saddle. It's for a free site and an ideal gas at 1 Torr, and holds while adsorbed molecules mostly desorb again. None is given where they would mostly fill the site.", "rates": [{"celsius": 700, "log10_per_second": {"r²SCAN+rVV10": 3.3, "HSE06-D3(BJ)": 2.1, "rev-vdW-DF2": 2.6, "RPBE": -1.3}, "spread_in_decades": 1.2}, {"celsius": 900, "log10_per_second": {"r²SCAN+rVV10": 3.0, "HSE06-D3(BJ)": 2.0, "rev-vdW-DF2": 2.4, "RPBE": -0.9}, "spread_in_decades": 1.0}, {"celsius": 1100, "log10_per_second": {"r²SCAN+rVV10": 2.7, "HSE06-D3(BJ)": 1.9, "rev-vdW-DF2": 2.3, "RPBE": -0.5}, "spread_in_decades": 0.8}]}, {"of": "From the path's start over the saddle. The molecule can desorb instead, so this doesn't rank gases by how readily they react.", "rates": [{"celsius": 700, "log10_per_second": {"r²SCAN+rVV10": 5.0, "HSE06-D3(BJ)": 3.7, "rev-vdW-DF2": 6.0, "RPBE": 5.9}, "spread_in_decades": 2.3}, {"celsius": 900, "log10_per_second": {"r²SCAN+rVV10": 6.3, "HSE06-D3(BJ)": 5.2, "rev-vdW-DF2": 7.1, "RPBE": 7.1}, "spread_in_decades": 1.9}, {"celsius": 1100, "log10_per_second": {"r²SCAN+rVV10": 7.3, "HSE06-D3(BJ)": 6.3, "rev-vdW-DF2": 8.0, "RPBE": 7.9}, "spread_in_decades": 1.7}]}, {"of": "Backwards from the path's end over the saddle.", "rates": [{"celsius": 700, "log10_per_second": {"r²SCAN+rVV10": 1.4, "HSE06-D3(BJ)": -0.8, "rev-vdW-DF2": 2.1, "RPBE": 1.2}, "spread_in_decades": 2.9}, {"celsius": 900, "log10_per_second": {"r²SCAN+rVV10": 3.2, "HSE06-D3(BJ)": 1.4, "rev-vdW-DF2": 3.8, "RPBE": 3.1}, "spread_in_decades": 2.4}, {"celsius": 1100, "log10_per_second": {"r²SCAN+rVV10": 4.5, "HSE06-D3(BJ)": 2.9, "rev-vdW-DF2": 5.0, "RPBE": 4.4}, "spread_in_decades": 2.1}]}]}, "states": {"about": "All of these are r²SCAN+rVV10's, unless a key names another method. An atom's number is its place in the cell, and a bonded neighbour is any atom within about 1.3 times the sum of the covalent radii, which at a saddle can be a mere contact. Energies count from the surface before the step, with any arriving gas far away. An imaginary wavenumber is from DFT's curvature along a direction that the optimiser's model gave, so its size is a lower limit. A slab's gap and edges are those of the whole thin slab at its k-points, surface states and underside included, so they aren't the material's own. Those points omit Γ, so they can overstate even the slab's gap, and serve only to compare states. Where a molecule has no bound empty level, its LUMO is a state of its box. The dipole is the whole cell's, and is positive where its positive end is on top.", "in_order": [{"state": "the surface before the step", "is": "a minimum", "bonded_neighbours_Å": {"N4": "Ga16 1.85, Ga13 1.85, Ga18 1.85", "Ga119": "N5 1.95, N8 1.95, N10 1.95"}, "bader_charges_e": {"N4": -1.61, "Ga119": 1.39}, "gap_eV": {"r²SCAN+rVV10": 1.23, "HSE06-D3(BJ)": 1.93}, "band_edges_from_the_vacuum_eV": {"r²SCAN+rVV10": {"highest_filled": -5.01, "lowest_empty": -3.78}, "HSE06-D3(BJ)": {"highest_filled": -5.23, "lowest_empty": -3.3}}, "dipole_e_Å": -0.21}, {"state": "the arriving gas", "is": "a molecule of C₂H₈N₂", "lengths_Å": {"N121–N122": 1.43}, "bonded_neighbours_Å": {"N121": "H131 1.01, H132 1.03, N122 1.43", "N122": "N121 1.43, C123 1.45, C127 1.45"}, "bader_charges_e": {"N121": -0.68, "N122": -0.69}, "homo_lumo_gap_eV": {"r²SCAN+rVV10": 5.11, "HSE06-D3(BJ)": 5.56}}, {"state": "the path's start", "is": "a minimum", "energy_eV": -2.12, "lengths_Å": {"N121–N4": 3.19, "N122–Ga119": 2.01, "N121–N122": 1.46}, "bonded_neighbours_Å": {"N4": "Ga13 1.85, Ga16 1.85, Ga18 1.87", "Ga119": "N10 1.95, N5 1.98, N8 1.98, N122 2.01", "N121": "H132 1.02, H131 1.02, N122 1.46", "N122": "N121 1.46, C123 1.47, C127 1.47, Ga119 2.01"}, "bader_charges_e": {"N4": -1.62, "Ga119": 1.61, "N121": -0.7, "N122": -0.82, "sum over the atoms from the gas": 0.17}, "gap_eV": {"r²SCAN+rVV10": 1.2, "HSE06-D3(BJ)": 1.86}, "dipole_e_Å": 0.37}, {"state": "the saddle", "is": "a saddle", "energy_eV": -0.58, "lengths_Å": {"N121–N4": 2.17, "N122–Ga119": 1.93, "N121–N122": 2.13}, "angles_deg": {"N122–N121–N4": 139, "N121–N122–Ga119": 90}, "imaginary_wavenumber_per_cm": 472, "bonded_neighbours_Å": {"N4": "Ga16 1.87, Ga13 1.88, Ga18 1.91", "Ga119": "N122 1.93, N10 2.00, N8 2.03, N5 2.03", "N121": "H131 1.01, H132 1.01", "N122": "C127 1.45, C123 1.45, Ga119 1.93"}, "bader_charges_e": {"N4": -1.43, "Ga119": 1.64, "N121": -0.7, "N122": -1.07, "sum over the atoms from the gas": -0.16}, "gap_eV": {"r²SCAN+rVV10": 1.18, "HSE06-D3(BJ)": 1.91}, "dipole_e_Å": 0.0}, {"state": "the path's end", "is": "a minimum", "energy_eV": -2.61, "lengths_Å": {"N121–N4": 1.48, "N122–Ga119": 1.83, "N121–N122": 3.69}, "bonded_neighbours_Å": {"N4": "N121 1.48, Ga16 1.92, Ga13 1.92, Ga18 1.95", "Ga119": "N122 1.83, N10 2.06, N5 2.06, N8 2.06", "N121": "H131 1.02, H132 1.02, N4 1.48", "N122": "C127 1.45, C123 1.45, Ga119 1.83"}, "bader_charges_e": {"N4": -1.13, "Ga119": 1.66, "N121": -0.71, "N122": -1.23, "sum over the atoms from the gas": -0.52}, "gap_eV": {"r²SCAN+rVV10": 0.84, "HSE06-D3(BJ)": 1.77}, "dipole_e_Å": -0.33}]}, "structures": {"about": "Positions in Å of the reacting groups and the atoms that hold them, with the vacuum along +z. The slab is periodic in its plane, so two bonded atoms may be printed a cell apart. The minima and saddles are r²SCAN+rVV10's.", "the path's start": "N4 4.57 1.61 16.66; N5 1.90 3.28 16.73; N8 4.47 4.76 16.73; N10 1.90 6.24 16.74; Ga13 3.73 0.11 15.96; Ga16 6.29 1.59 15.96; Ga18 3.71 3.10 15.94; Ga119 2.75 4.77 17.71; N121 3.85 2.90 19.49; N122 3.11 4.15 19.60; C123 1.86 3.87 20.32; H124 1.31 4.81 20.45; H125 1.26 3.19 19.72; H126 2.09 3.43 21.29; C127 3.96 5.11 20.32; H128 4.85 5.30 19.72; H129 3.41 6.04 20.44; H130 4.24 4.69 21.29; H131 3.29 2.29 18.88; H132 4.65 3.10 18.89", "the saddle": "N4 4.57 1.62 16.60; N5 1.90 3.28 16.71; N8 4.47 4.75 16.71; N10 1.91 6.22 16.78; Ga13 3.72 0.08 15.96; Ga16 6.33 1.59 15.96; Ga18 3.68 3.15 15.88; Ga119 2.77 4.74 17.82; N121 4.15 2.34 18.60; N122 3.20 3.99 19.55; C123 2.11 3.44 20.34; H124 1.54 4.22 20.85; H125 1.43 2.89 19.69; H126 2.51 2.75 21.09; C127 4.21 4.66 20.35; H128 5.02 5.02 19.70; H129 3.80 5.52 20.89; H130 4.63 3.96 21.08; H131 3.24 2.29 18.15; H132 4.65 3.10 18.15", "the path's end": "N4 4.57 1.62 16.59; N5 1.91 3.28 16.75; N8 4.46 4.75 16.75; N10 1.91 6.23 16.75; Ga13 3.71 0.04 15.92; Ga16 6.37 1.57 15.92; Ga18 3.65 3.20 15.91; Ga119 2.76 4.75 17.90; N121 4.57 1.61 18.07; N122 2.91 4.47 19.71; C123 1.72 4.09 20.43; H124 1.11 4.94 20.76; H125 1.09 3.45 19.81; H126 1.99 3.52 21.34; C127 3.76 5.37 20.46; H128 4.63 5.67 19.87; H129 3.24 6.29 20.78; H130 4.12 4.88 21.37; H131 3.60 1.69 18.36; H132 4.98 2.50 18.36"}, "run_times": ["relaxations with the learned potential PET-MAD and D3(BJ) (120 atoms): 26 s on 8 vCPUs (Intel Xeon).", "search for the step's paths with the learned potential PET-MAD and D3(BJ) (132 atoms): 2,721 s on 16 vCPUs (AMD EPYC).", "r²SCAN+rVV10 relaxation in our DFT code, with the learned potential PET-MAD choosing the steps, 4 runs (120 to 132 atoms): 55 to 143 s each on 16 vCPUs (AMD EPYC, Intel Xeon).", "r²SCAN+rVV10 single point in our DFT code, with a search for lower electronic states, 7 runs (120 to 132 atoms): 145 to 605 s each on 16 vCPUs (AMD EPYC, AMD EPYC 9755, Intel Xeon).", "r²SCAN+rVV10 relaxation of a molecule in our DFT code, with the learned potential PET-MAD choosing the steps (12 atoms): 45 s on 8 vCPUs (AMD EPYC).", "r²SCAN+rVV10 single point of a molecule in our DFT code, with a search for lower electronic states (12 atoms): 26 s on 8 vCPUs (AMD EPYC).", "r²SCAN+rVV10 search for saddles and their ends in our DFT code, with the learned potential PET-MAD choosing the steps (132 atoms): 601 s on 16 vCPUs (AMD EPYC).", "rev-vdW-DF2 single point of a molecule in our DFT code, with a search for lower electronic states (12 atoms): 26 s on 8 vCPUs (Intel Xeon).", "RPBE single point of a molecule in our DFT code, with a search for lower electronic states (12 atoms): 37 s on 8 vCPUs (Intel Xeon).", "HSE06-D3(BJ) single point of a molecule in our DFT code, with a search for lower electronic states (12 atoms): 33 s on 8 vCPUs (Intel Xeon).", "rev-vdW-DF2 single point in our DFT code, with a search for lower electronic states (120 atoms): 91 s on 16 vCPUs (AMD EPYC).", "RPBE single point in our DFT code, with a search for lower electronic states (120 atoms): 56 s on 16 vCPUs (AMD EPYC).", "HSE06-D3(BJ) single point in our DFT code, with a search for lower electronic states (120 atoms): 28 s on one H200.", "rev-vdW-DF2 single points on 3 structures in our DFT code, with a search for lower electronic states (132 atoms): 544 s on 16 vCPUs (AMD EPYC).", "RPBE single points on 3 structures in our DFT code, with a search for lower electronic states (132 atoms): 380 s on 16 vCPUs (AMD EPYC).", "HSE06-D3(BJ) single points on 3 structures in our DFT code, with a search for lower electronic states (132 atoms): 66 s on one H100.", "r²SCAN+rVV10 force constants by finite differences in our DFT code, 4 runs (120 to 132 atoms): 1,573 to 5,379 s each on 16 vCPUs (AMD EPYC 9755, Intel Xeon, Intel Xeon 6975P-C).", "r²SCAN+rVV10 force constants by finite differences in our DFT code (12 atoms): 268 s on 8 vCPUs (Intel Xeon)."]}